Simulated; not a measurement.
{"formula": "Ti5Al2Sn", "space_group": "I4/mmm", "property": "magnetic moments under pressure", "method": {"name": "r²SCAN, from cells of slightly less and more volume with the shape and atoms relaxed, at 0 K", "program": "dft", "known_error": "In our tests of r²SCAN on three strongly magnetic metals, the net moment's fall with pressure was within 12% of the measured one in two of them, but three times too small in YFe₂, and in 29 crystals whose d ln m/d ln V was 1 or more, another meta-GGA found no magnetic order in half, and typically differed by a factor of two in the rest."}, "notes": ["The values leave out spin–orbit coupling."], "caution": "The crystal's structure or ground state is in some doubt; see the notes after the results.", "structure": {"cell": {"a": 4.05, "c": 16.57}, "sites": [["Ti", "2a", 0, 0, 0], ["Ti", "8g", 0, 0.5, 0.1311], ["Al", "4e", 0, 0, 0.2489], ["Sn", "2b", 0, 0, 0.5]], "relaxed_in": "r²SCAN", "starting_structure": "a calculated one from the Alexandria database"}, "values": {"log_moment_slope_with_log_volume": 9.7, "hydrostatic_bulk_modulus_GPa": 115}, "ground_state": {"method": "r²SCAN", "program": "dft", "energy_above_hull_meV_per_atom": 12, "magnetic_order": "antiferromagnetic", "kind_of_order_is_decided_in_this_method": false}, "notes_on_the_results": {"notes": ["With 2% less and more volume (steps of 0.02 in ln V), and the shape and atoms relaxed, in the same magnetic order, the pressure changes by +2.41 and −2.20 GPa, which is a bulk modulus of 115 GPa. Each 1% of volume changes a by 0.33% and c by 0.34%.", "The integral of the spin density's size, which is 0.27 μB per atom, changes by −19.42% when squeezed and by +19.40% when stretched, so d ln m/d ln V is 9.70.", "The remaining notes are on the crystal's structure and ground state.", "The magnetic order is undecided, since the lowest states are too close to rank with confidence. DFT often gives a metal weak moments that the real one lacks, so this one's may not be real."]}, "run_times": {"this_property": ["r²SCAN relaxation in a fixed cell, 7 runs (8 atoms, 675 k-points, spin-polarised): from 13 s (1 step) to 28 s (3 steps) on 16 vCPUs (AMD EPYC), summing to 2.4 min."]}}